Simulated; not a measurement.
{"formula": "Ba2Pt6AlP", "space_group": "R-3m", "property": "plasma frequency and Fermi velocity", "method": {"name": "r²SCAN", "program": "The DFT code and BoltzTraP2 26.3.1", "known_error": "In our tests on 28 metals, its plasma frequencies missed the measured ones by 13% in the median and were mostly too high, most of all in the magnets Fe and FeSn, at 1.7 and 2.6 times the measured."}, "notes": ["BoltzTraP2 interpolated the bands from 2045 irreducible k-points. The sums over the Fermi surface are at 300 K, without spin–orbit coupling. The plasma frequency is Drude's, unscreened. All electrons are taken to have one mean free path λ, which isn't calculated. Correlations that make electrons heavier are left out."], "values": {"plasma_frequency_eV": 2.11, "rms_fermi_velocity_1e5_m_per_s": 3.41, "resistivity_times_mean_free_path_1e-16_ohm_m2": 44.8, "lowest_plasma_frequency_eV": 1.01, "highest_plasma_frequency_eV": 2.48, "resistivity_times_mean_free_path_along_best_axis_1e-16_ohm_m2": 32.2, "resistivity_times_mean_free_path_along_worst_axis_1e-16_ohm_m2": 200}, "structure": {"cell": {"a": 6.545, "c": 17.048}, "sites": [["Ba", "6c", 0, 0, 0.2907], ["Pt", "18h", 0.1378, 0.8622, 0.1169], ["Al", "3a", 0, 0, 0], ["P", "3b", 0, 0, 0.5]], "relaxed_in": "r²SCAN", "starting_structure": "a calculated one from the Alexandria database"}, "ground_state": {"method": "r²SCAN", "program": "dft", "energy_above_hull_meV_per_atom": 36, "magnetic_order": "none"}, "notes_on_the_results": {"notes": ["The plasma frequency is 2.48 eV in the ab plane and 1.01 along c, with a root mean square of 2.11. On their own k-mesh, these sums have 0.31 states per eV and atom at the Fermi level.", "The resistivity times λ is 32.2 × 10⁻¹⁶ Ω m² in the ab plane and 200 along c, with a harmonic mean of 44.8.", "The remaining notes are on the crystal's structure and ground state.", "Spin–orbit coupling takes the ground state's density of states at the Fermi level from 0.31 to 0.40 per eV per atom."]}, "run_times": {"this_property": ["r²SCAN single point with band energies (10 atoms, 6×6×6 k-mesh, bands at 44 k-points): 19 s on 4 vCPUs (AMD EPYC).", "r²SCAN single point with band energies, 9 runs (10 atoms, 6×6×6 k-mesh): from 9 s (bands at 111 k-points) to 26 s (bands at 1,022 k-points) on 16 vCPUs, summing to 2.7 min.", "BoltzTraP2, band interpolation and Boltzmann transport, 5 runs (10 atoms, 4 bands): from 3 s (288 irreducible k-points) to 25 s (2,045 irreducible k-points) on 4 vCPUs (AMD EPYC), summing to 43 s.", "Together these used 48 vCPU-minutes."]}}